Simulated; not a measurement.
{"formula": "YBiO3", "space_group": "R3c", "property": "point defect", "of": {"defect": "Zr on Y's site"}, "method": {"name": "HSE06 supercell at one k-point, with the atoms held where r²SCAN left them after a search in PBEsol, and corrected for its size", "program": "VASP 6.6.1, with our DFT code for the band gap and the permittivities, and pydefect 0.10.1 for the correction"}, "notes": ["Charges from +1 to −1 were calculated, in a supercell of 60 atoms whose images lie 10.5 Å apart. There, at one mean-value k-point, away from Γ, VASP relaxed twelve defect structures with PBEsol, and then, with r²SCAN, the best at each charge that the defect held. A relaxation stops, often at its first step in the second functional, once it is predicted to gain under 4 meV more in the first or 8 meV in the second, and that gain is counted. One that runs out of steps may have up to 50 meV left. The size correction (after Kumagai and Oba) uses a static permittivity of 21 to 26 by axis.", "Where Zr has a partly filled d or f shell, its levels are less sure, since its structures and spins come from semilocal functionals, and a hybrid too can misplace such a shell.", "Each charge's spin was chosen at a k-point that splits degenerate levels, and in PBEsol unless another came close there, so a higher one may be the true one. Only the nearest neighbours are listed, so longer bonds may be left out.", "In such a compound of Bi, HSE06's gap may be too wide as well as too narrow, and the levels' depths err with it.", "The remaining notes are on the crystal's structure and ground state.", "With spin–orbit coupling a gap in r²SCAN is usually too narrow, so it needn't be nearer the real one than the gap without."], "caution": "Some of these results are doubtful; see the notes after them.", "values": {"host_band_gap_eV": 4.3, "stable_charges": null, "transition_levels": [{"charges": "+1/-1", "above_valence_band_eV": null, "below_conduction_band_eV": null}]}, "structure": {"cell": {"a": 6.055, "c": 15.025}, "sites": [["Y", "6a", 0, 0, 0], ["Bi", "6a", 0, 0, 0.2119], ["O", "18b", 0.0464, 0.2907, 0.1118]], "relaxed_in": "r²SCAN", "starting_structure": "a calculated one from the Materials Project"}, "ground_state": {"method": "r²SCAN", "program": "our DFT code", "energy_above_hull_meV_per_atom": 65, "magnetic_order": "none"}, "notes_on_the_results": {"notes": ["VASP then ran HSE06 on four of the defect's structures and on the perfect cell, with the atoms held. Those are the states that were stable in r²SCAN or might become so, with any other spin that lay lowest in PBEsol but that neither of the two could hold, and the hybrid hasn't tested any other charge. The valence-band top is the perfect cell's highest level, moved by r²SCAN's step from its k-point to the true top, and the gap of 4.3 eV is HSE06's by our DFT code. These values leave out spin–orbit coupling, which narrows the ground state's gap by 0.46 eV.", "The study in r²SCAN has these doubts. At a charge of −1, but for the move of the conduction-band bottom to HSE06's, electrons are bound hardly more deeply than in the perfect crystal, if at all, and may lie on the host. So that charge isn't counted. Whether a charge more negative than +1 is stable isn't known, since that turns on an energy that this method can't give. The hybrid ran only on its structures, so a level beside a charge of −1 isn't settled here either.", "As the Fermi level rises through the gap, the defect's charge seems to go from +1 to −1. (+1/−1) isn't settled, and came out 3.30 eV above the valence-band top and 1.00 eV below the conduction-band bottom. It takes more than one electron at once (negative U), and there the charge 0 lies 0.35 eV higher.", "Counting from the valence-band top, the study from r²SCAN's energies, in the same gap, has (+1/−1) at 3.31 eV. Not all of that study's levels are settled.", "At a charge of +1, it has 6 O at 2.05 to 2.23 Å, where Y had 6 O at 2.22 to 2.35 Å. At a charge of −1, it has 6 O at 2.07 to 2.35 Å, where Y had 6 O at 2.22 to 2.35 Å, and one Bi atom has moved 0.9 Å towards the defect's site.", "The remaining notes are on the crystal's structure and ground state.", "Another structure of this formula, one built by analogy in space group C2/c, lies 14 meV per atom below the crystal.", "Without spin–orbit coupling, a wide gap in r²SCAN of an oxide of Bi is typically within about 10% of the measured edge of absorption."], "on_the_method": {"known_error": "Twenty donors' levels were 0.13 eV from measured ones on average, but the eight deeper than 0.1 eV were 0.3 off and the worst 1.2."}}, "run_times": {"this_property": ["Our DFT code, r²SCAN single point (10 atoms, 4×4×4 k-mesh): 9 s on 4 vCPUs (Intel Xeon Platinum 8488C).", "Our DFT code, HSE06 single point with band energies (10 atoms, 3×3×3 k-mesh, bands at 4 k-points): 24 s on 16 vCPUs (AMD EPYC).", "Our DFT code, r²SCAN single point with band energies (10 atoms, 5×5×5 k-mesh, bands at 4 k-points): 8 s on 4 vCPUs (AMD EPYC).", "Our DFT code, r²SCAN DFPT Γ-point phonons, permittivity and Born charges with their ground state (10 atoms, 4×4×4 k-mesh, further k-points of its own for the field's response): 20 s on 16 vCPUs (AMD EPYC).", "pydefect, finite-size charge corrections, 22 runs: 2 to 4 s each on 4 vCPUs (AMD EPYC), summing to 60 s.", "Its runs, timed or not, include those on the perfect crystal, and the semilocal search for the defect's structures."]}}